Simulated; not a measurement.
{"formula": "RbPt2S3", "space_group": "R-3m", "property": "self-trapping of a carrier as a small polaron", "of": {"carrier": "hole"}, "method": {"name": "r²SCAN supercell at one k-point, searched from several distortions in PBEsol, with the carrier's self-interaction avoided by taking its energy from an orbital of the distorted, neutral cell and its forces from a run with a twentieth of it", "program": "VASP 6.6.1, with our DFT code for the permittivities", "known_error": "In 34 cases in oxides and halides, of which only three were free holes, it agreed with measurement on whether a carrier traps itself."}, "notes": ["The supercell has 48 atoms, and its images lie 10.6 Å apart. In that cell, at one mean-value k-point, away from Γ, VASP relaxed three starting distortions with PBEsol, in which none bound the hole, and then the likeliest of them with r²SCAN. In r²SCAN, at that k-point, the undistorted cell's highest filled orbital is 62% on Pt and 37% on S, counting only what lies within spheres about the atoms.", "A starting distortion around a single atom was calculated for Pt and S, and for no other element. Much of the valence-band top lies on Pt.", "The values leave out spin–orbit coupling.", "The remaining notes are on the crystal's structure and ground state.", "The gap in r²SCAN is typically 20 to 30% too narrow, by our tests.", "With spin–orbit coupling a gap in r²SCAN is usually too narrow, so it needn't be nearer the real one than the gap without."], "structure": {"cell": {"a": 7.096, "c": 20.192}, "sites": [["Rb", "6c", 0, 0, 0.194], ["Pt", "3a", 0, 0, 0], ["Pt", "9e", 0.5, 0, 0], ["S", "18h", 0.1628, 0.8372, 0.6086]], "relaxed_in": "r²SCAN", "starting_structure": "a calculated one from the Materials Cloud three-dimensional crystals database, as copied in the data set Massive Atomic Diversity"}, "values": {"trapping_energy_eV": 0.0}, "ground_state": {"method": "r²SCAN", "program": "our DFT code", "energy_above_hull_meV_per_atom": 0, "magnetic_order": "none"}, "notes_on_the_results": {"notes": ["No self-trapped hole was found. From the likeliest starting structure it spread too far to count as localised in both functionals, even when the forces that it exerts on the atoms were artificially increased. So the trapping energy is given as 0. A large polaron, wider than the cell, isn't ruled out."]}, "run_times": {"this_property": ["Our DFT code, r²SCAN single point (12 atoms, 50 k-points): 7 s on 4 vCPUs (AMD EPYC).", "Our DFT code, r²SCAN DFPT Γ-point phonons, permittivity and Born charges with their ground state (12 atoms, 108 k-points, further k-points of its own for the field's response): 54 s on 16 vCPUs (AMD EPYC).", "pydefect, finite-size charge corrections: 3 s on 4 vCPUs (AMD EPYC)."]}}